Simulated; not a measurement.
{"formula": "LaZnSbS", "space_group": "R-3m", "property": "surface energy and work function", "of": {"face": "(1 0 -1 1)", "termination": "Zn, with Sb at 1.23 Å and S at 1.97 Å beneath it as cut"}, "method": {"name": "r²SCAN+rVV10 on a slab", "program": "dft", "known_error": "In our r²SCAN tests, work functions were 0.2 eV too low on average and up to 0.7 (37 faces of 16 crystals), and five elements' mean surface energies within 21% of measurement; compounds' are untested."}, "notes": ["The surface stress is rough: in our test on one face of a metal, it went from 0.8 to 1.9 N/m with the mesh and the thickness.", "The cut isn't flat, but goes round some atoms.", "The cut breaks 7.4 Zn–Sb (2.74 to 2.77 Å), 3.7 La–S (2.78 Å) and 3.7 La–Sb (3.44 Å) bonds per nm², for the two new faces together.", "The slab is bare and stoichiometric. A learned potential (PET-OMat) chose its cut and starting positions, from which r²SCAN+rVV10 relaxed it. A reconstruction may have been missed, and no other thickness was tried.", "The values leave out spin–orbit coupling."], "caution": "Some of these results are doubtful; see the notes after them.", "values": {"surface_energy_J_per_m2": 0.82, "work_function_eV": null, "tensile_surface_stress_averaged_over_directions_N_per_m": 1.3, "outer_atoms_move_out_from_slab_middle_A": {"Zn": -2.23}}, "structure": {"cell": {"a": 4.583, "c": 35.09}, "sites": [["La", "6c", 0, 0, 0.1125], ["Zn", "6c", 0, 0, 0.304], ["Sb", "6c", 0, 0, 0.383], ["S", "6c", 0, 0, 0.1965]], "relaxed_in": "r²SCAN+rVV10", "starting_structure": "a calculated one from the Alexandria database", "slab": {"atoms": 24, "thickness_A": 11.8, "surface_cell": {"a": 4.58, "b": 11.99, "gamma": 101.0}}}, "ground_state": {"method": "r²SCAN+rVV10", "program": "dft", "energy_above_hull_meV_per_atom": 66, "magnetic_order": "none"}, "notes_on_the_results": {"notes": ["The crystal has next to no gap, but the slab has one of 0.45 eV, and its Fermi level is taken at the middle of that. So its levels are unreliable, and aren't given as values.", "Relaxing moves Zn atoms by up to 2.2 Å, so the values are of a face that has rearranged, and may no longer end as it was cut.", "Another cut of this face gives 0.78 J/m².", "The remaining notes are on the crystal's structure and ground state.", "The ground state's bands, in r²SCAN+rVV10, touch or overlap only slightly, and that functional can close a real gap."]}, "run_times": {"this_property": ["The learned potential PET-OMat, first guess at the structure, which DFT may not use (8 atoms): 8 s on 4 vCPUs (Intel Xeon).", "The learned potential PET-OMat, screening and relaxations of candidate slabs, 3 runs (at most 112 atoms): from 33 s (1 face) to 2.9 min (13 faces) on 16 vCPUs (Intel Xeon), summing to 5.0 min.", "r²SCAN+rVV10 relaxation in a fixed cell, 4 runs (cell with vacuum): from 13 s (8 atoms, 64 k-points, 5 steps) to 2.1 min (24 atoms, 32 k-points, 9 steps) on 16 vCPUs, summing to 4.6 min.", "r²SCAN+rVV10 single point (8 atoms, 144 k-points, cell with vacuum): 20 s on 4 vCPUs (Intel Xeon).", "r²SCAN+rVV10 single point, 6 runs: from 16 s (8 atoms, 864 k-points) to 91 s (24 atoms, 60 k-points, cell with vacuum) on 16 vCPUs, summing to 4.3 min.", "r²SCAN+rVV10 single point with band energies (8 atoms, 144 k-points, bands at 12 k-points, cell with vacuum): 33 s on 4 vCPUs (Intel Xeon).", "r²SCAN+rVV10 single point with band energies, 3 runs (24 atoms, 60 k-points, bands at 18 k-points, cell with vacuum): 42 to 66 s each on 16 vCPUs (AMD EPYC), summing to 2.8 min.", "Together these used 4.5 vCPU-hours.", "These runs were for 4 cuts of its faces together."]}}